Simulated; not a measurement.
{"formula": "K4Y3UTe8", "space_group": "R-3m", "property": "magnetic ground state among collinear orders", "method": {"name": "r²SCAN+rVV10", "program": "dft", "known_error": "On compounds of Ce, Yb and the actinides in our tests, it told rightly whether a magnet has a net moment or is an antiferromagnet in 29 of 41, and gave moments to 30 of 43 that have no magnetic order. Its competing phases and elements may have used any of our builds. Put on one zero, their energies agreed within 0.13 meV per atom in nine of ten, but about one magnetic run in fifty ended in another state."}, "notes": ["The moments are spins alone, and a site's is that within a sphere whose radius is about 0.4 of its atom's shortest bond.", "The values with spin–orbit coupling rest on a further run, with no atom moved and the spins started along c. All the others leave it out. A small change in an actinide's spin doesn't show that the coupling matters little.", "A partly filled 5f shell has several states in r²SCAN, and a calculation can end in one that is up to 0.1 eV per atom above the lowest, with another gap and another ranking of the magnetic orders.", "The moments on uranium are the spins alone, without the orbital moment, which opposes the spin and is usually as large or larger. The real moments on uranium, and their order, may be quite different, or they may vanish.", "The ground state's two gaps alone don't show whether spin–orbit coupling has inverted the bands.", "With spin–orbit coupling a gap in r²SCAN+rVV10 is usually too narrow, unless the bands are inverted, so it needn't be nearer the real one than the gap without."], "caution": "Some of these results are doubtful; see the notes after them.", "structure": {"cell": {"a": 8.997, "c": 24.31}, "sites": [["K", "3a", 0, 0, 0], ["K", "9e", 0.5, 0, 0], ["Y", "9d", 0.5, 0, 0.5], ["U", "3b", 0, 0, 0.5], ["Te", "6c", 0, 0, 0.237], ["Te", "18h", 0.1635, 0.8365, 0.0953]], "relaxed_in": "r²SCAN+rVV10", "starting_structure": "a calculated one from the Alexandria database"}, "values": {"magnetic_order": "ferromagnetic", "kind_of_order_is_decided_in_this_method": false, "net_moment_μB_per_formula_unit": 3.0, "magnetisation_T": 0.062, "site_moments_μB": {"U": 2.8}, "with_spin_orbit": {"sizes_of_spin_moments_μB": {"U": 2.67}, "net_spin_moment_μB_per_formula_unit": 2.89}, "without_it_on_the_same_k_points": {"sizes_of_spin_moments_μB": {"U": 2.81}, "net_spin_moment_μB_per_formula_unit": 3.0}, "list_of_orders": [{"order": "parallel spins", "energy_meV_per_magnetic_atom": 0}, {"order": "spins opposed in none of the U–U pairs at 9.00 Å and all at 9.63 Å", "energy_meV_per_magnetic_atom": 0.0}, {"order": "spins opposed in 2/3 of the U–U pairs at 9.00 Å and 2/3 at 9.63 Å", "energy_meV_per_magnetic_atom": 1.3}, {"order": "spins opposed in 2/3 of the U–U pairs at 9.00 Å and 1/3 at 9.63 Å", "energy_meV_per_magnetic_atom": 1.3}]}, "ground_state": {"method": "r²SCAN+rVV10", "program": "dft", "energy_above_hull_meV_per_atom": 2}, "notes_on_the_results": {"notes": ["By their coarse meshes of k-points, the list's energies can be several meV off.", "The magnetic order is undecided, since the lowest states are too close to rank with confidence. One of them has opposed spins and no net moment, and the values are for another. The spins lie 9.0 Å or more apart and hardly couple, so they would be paramagnetic at all but the lowest temperatures.", "This is the lowest state found from five collinear starts. The list's distances and energies, per U, are from rougher runs with fewer k-points, on the structure relaxed from parallel spins. With the full k-points, and relaxed only where that promised a gain, the best other state lies 0.1 meV per U higher. In the rougher runs, an opposed order at +1.3 meV per U has a gap in r²SCAN+rVV10 that is 0.09 eV wider than parallel spins'. The list leaves out the state without moments, which lies at +2141.", "In r²SCAN+rVV10, a gap as narrow as this crystal's is often half the real one, or less."]}}